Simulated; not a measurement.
{"reaction": "Mn(C5Me5)2 → Mn(C5Me5) + C5Me5", "what": "Loss of C5Me5 from bis(pentamethylcyclopentadienyl)manganese as a radical, in the gas", "ligands": {"C5Me5": "pentamethylcyclopentadienyl"}, "about": "Each species is calculated as one uncharged molecule in vacuum, in its lowest form found, whatever its form in a real solid, liquid or vapour. Molecules are chosen to fill series, and some have never been made.", "series": ["Loss of C5Me5 from M(C5Me5)2 as a radical, in the gas", "Loss of X from MnX2 as a radical, in the gas"], "method": {"program": "The DFT code, in Gaussian basis sets, with all electrons and scalar relativity (X2C).", "structures": "Shapes, conformers and spins were searched with the learned potential OrbMol-v2. The lowest few of each spin were then relaxed in PBE0-D3(BJ), which also gave the harmonic vibrations. That used x2c-TZVPPall on C and H, and the energies' basis on other atoms.", "energies": "Single points on those structures, each with a search for lower electronic states, in x2c-TZVPPall (quadruple zeta from K on) with added diffuse functions, and with no counterpoise correction. Open shells are unrestricted, and so is a singlet where that lowers it. Each species has the spin that is lowest in ωB97M-V, which is the main method. ωB97M(2) is a double hybrid. Its second-order term can fail badly for a partly filled d shell, above all in the first row.", "thermal_terms": "An ideal gas at 1 bar, of rigid rotors with PBE0-D3(BJ)'s unscaled harmonic vibrations. The entropy of modes under about 100 cm⁻¹ is damped by Grimme's formula. Only one conformer counts, so entropies and free energies of floppy molecules are rough. All the methods share these terms, and the spin–orbit shift.", "charges_and_bond_orders": "Intrinsic charges and spin populations come from the DFT code's own form of intrinsic atomic orbitals, and bond orders are Wiberg–Mayer indices in similar orbitals.", "spin_orbit_coupling": "Only degenerate radicals' first-order lowering is counted, from their PBE0 orbitals, or for a free atom from the DFT code's built-in PBE atom."}, "check_against_measurements": "This reaction counts as unchecked, as the check had too few cases like it. On 30 measured transition metals' bond enthalpies (nearly all to F, Cl or methyl, and none of them to Zr or Hf), ωB97M-V is off by a mean of 18 kJ/mol (4.8%), and passes the marks that were set beforehand.", "check_of_the_search": "Of 139 random reactions that were searched again, with 2.5 times the effort and other random starts, 0 of 263 species and 2 of 32 saddles came out over 4 kJ/mol lower. The largest fall in a barrier was 41 kJ/mol (13%). The reaction enthalpies moved by a mean of 0.1 kJ/mol (0.04%). That leaves out 1 whose repeat hadn't ended.", "doubts": ["Some of these results are doubtful; see the notes after them."], "products_less_reactants": {"enthalpy_at_298_K_kJ_per_mol": {"ωB97M-V": 329.2, "PBE0-D3(BJ)": 267.3, "r²SCAN-D4": 309.0, "ωB97M(2)": 438.1}, "agreement": "The 4 values agree on its sign. They span 171 kJ/mol, or 52% of ωB97M-V's.", "its_parts_kJ_per_mol": {"ωB97M-V electronic energy": 341.1, "spin–orbit shift": 2.7, "PBE0-D3(BJ) zero-point energy": -18.2, "heating to 298 K": 3.6}, "PBE0-D3(BJ)_entropy_at_298_K_J_per_mol_K": 234, "ωB97M-V_Gibbs_energy_at_1_bar_kJ_per_mol": {"298 K": 260, "500 K": 213, "700 K": 167}, "D3(BJ)_dispersion's_part_of_PBE0's_value_kJ_per_mol": 42.2}, "the_broken_bond_in_PBE0-D3(BJ)": {"ligand": "C5Me5", "binds": "by 5 of its 5 possible donor atoms", "distances_Å": {"Mn–C": [2.065, 2.09, 2.095, 2.137, 2.14]}, "sum_of_those_bonds'_orders": 1.37, "ligand's_intrinsic_charge_e": -0.4, "ligand's_Bader_charge_e": -0.46, "electronic_energy_to_part_the_unrelaxed_fragments_kJ_per_mol": 374, "their_relaxation_afterwards_kJ_per_mol": {"the rest": -70, "the ligand": -25}}, "ceilings_on_the_rate": {"method": "A rough ceiling, as no path was searched: the equilibrium constant, times the rate at which the two products would rejoin if every collision of hard spheres 5 Å across did so, and at most kT/h. A barrier to rejoining, a change of spin or the need to line up makes the real rate lower, perhaps by powers of ten. It's the forward rate alone, in the high-pressure limit, so a small molecule at a reactor's pressure can be far slower, and a surface far faster. The rates aren't checked against measurements, and an error of 10 kJ/mol changes one 8-fold at 300 °C. The methods share their entropies, whose error can be tenfold too, and isn't in the spread.", "200 °C": {"log10_of_the_rate_per_s": {"ωB97M-V": -14.5, "PBE0-D3(BJ)": -7.7, "r²SCAN-D4": -12.3, "ωB97M(2)": -26.6}, "spread_across_methods_in_powers_of_ten": 18.8, "in_ωB97M-V": {"set_by": "the products' parting", "ΔH_kJ_per_mol": 328, "log10_of_the_prefactor_of_exp(−ΔH/RT)_per_s": 21.6}}, "300 °C": {"log10_of_the_rate_per_s": {"ωB97M-V": -8.3, "PBE0-D3(BJ)": -2.6, "r²SCAN-D4": -6.4, "ωB97M(2)": -18.2}, "spread_across_methods_in_powers_of_ten": 15.6, "in_ωB97M-V": {"set_by": "the products' parting", "ΔH_kJ_per_mol": 327, "log10_of_the_prefactor_of_exp(−ΔH/RT)_per_s": 21.5}}, "400 °C": {"log10_of_the_rate_per_s": {"ωB97M-V": -3.9, "PBE0-D3(BJ)": 0.9, "r²SCAN-D4": -2.3, "ωB97M(2)": -12.4}, "spread_across_methods_in_powers_of_ten": 13.2, "in_ωB97M-V": {"set_by": "the products' parting", "ΔH_kJ_per_mol": 326, "log10_of_the_prefactor_of_exp(−ΔH/RT)_per_s": 21.4}}}, "species": [{"species": "Mn(C5Me5)2", "name": "bis(pentamethylcyclopentadienyl)manganese", "formula": "C20H30Mn", "spin": "doublet", "⟨S²⟩_in_ωB97M-V": 0.76, "spins_tried": ["doublet", "quartet", "sextet"], "electronic_energies_of_other_low_spins_over_this_one_kJ_per_mol": {"sextet": {"ωB97M-V": 53.7, "PBE0-D3(BJ)": 18.2, "r²SCAN-D4": 76.3, "ωB97M(2)": 173.7}}, "starts_relaxed": {"by the learned potential": 74, "by DFT, until clearly higher": 4}, "in_PBE0-D3(BJ)": {"bonds_to_the_centre": [{"ligand": "C5Me5", "count": 2, "binds": "by 5 of its 5 possible donor atoms", "distances_Å": {"Mn–C": [2.065, 2.09, 2.095, 2.137, 2.14]}, "sum_of_those_bonds'_orders": 1.37, "ligand's_intrinsic_charge_e": -0.4}], "angles_degrees": {"C5Me5–Mn–C5Me5": [180]}, "centre's_charge_e": {"intrinsic": 0.8, "Bader": 0.91}, "centre's_intrinsic_spin_population": 1.07, "dipole_moment_D": 0.0, "highest_filled_level_eV": -4.8, "orbital_gap_eV": 4.04, "zero_point_energy_kJ_per_mol": 1169.5, "entropy_at_298_K_J_per_mol_K": 688, "strongest_harmonic_infrared_bands_[cm⁻¹,km/mol]": [[1047, 66], [1499, 53], [3035, 480], [3101, 128], [3129, 161]], "atoms_Å": "Mn 0.000 0.000 0.000; C 0.982 -2.449 1.816; C 0.376 -1.091 1.713; C 1.078 0.153 1.790; C 2.551 0.318 1.944; C 0.117 1.201 1.768; C 0.416 2.658 1.834; C -1.172 0.620 1.676; C -2.464 1.360 1.633; C -1.023 -0.795 1.640; C -2.129 -1.794 1.619; H 1.988 -2.470 1.396; H 1.055 -2.777 2.858; H 0.388 -3.192 1.282; H 3.096 -0.495 1.462; H 2.842 0.323 2.999; H 2.898 1.254 1.505; H 0.441 3.009 2.871; H 1.385 2.888 1.391; H -0.338 3.247 1.310; H -3.219 0.814 1.066; H -2.863 1.516 2.641; H -2.349 2.342 1.173; H -2.445 -2.059 2.633; H -1.824 -2.716 1.123; H -3.005 -1.411 1.094; C -2.551 -0.320 -1.944; C -1.078 -0.154 -1.789; C -0.116 -1.201 -1.768; C -0.413 -2.659 -1.834; C 1.173 -0.619 -1.675; C 2.465 -1.358 -1.633; C 1.022 0.796 -1.640; C 2.127 1.796 -1.619; C -0.377 1.090 -1.713; C -0.984 2.448 -1.816; H -2.897 -1.257 -1.504; H -3.096 0.492 -1.461; H -2.842 -0.326 -2.999; H 0.341 -3.247 -1.310; H -1.382 -2.890 -1.389; H -0.439 -3.009 -2.870; H 2.864 -1.514 -2.640; H 2.351 -2.340 -1.172; H 3.220 -0.811 -1.066; H 1.821 2.717 -1.122; H 2.443 2.062 -2.633; H 3.004 1.413 -1.094; H -1.058 2.776 -2.858; H -0.391 3.192 -1.282; H -1.991 2.468 -1.396"}}, {"species": "Mn(C5Me5)", "name": "(pentamethylcyclopentadienyl)manganese", "formula": "C10H15Mn", "spin": "septet", "⟨S²⟩_in_ωB97M-V": 12.007, "spins_tried": ["singlet", "triplet", "quintet", "septet"], "electronic_energies_of_other_low_spins_over_this_one_kJ_per_mol": {"broken-symmetry quintet (a mixture of spins, with ⟨S²⟩ = 6.92 in ωB97M-V)": {"ωB97M-V": 43.4, "PBE0-D3(BJ)": 84.2, "r²SCAN-D4": 104.0, "ωB97M(2)": 80.7}}, "starts_relaxed": {"by the learned potential": 48, "by DFT, until clearly higher": 4}, "in_PBE0-D3(BJ)": {"bonds_to_the_centre": [{"ligand": "C5Me5", "count": 1, "binds": "by 5 of its 5 possible donor atoms", "distances_Å": {"Mn–C": [2.361, 2.362, 2.362, 2.363, 2.364]}, "sum_of_those_bonds'_orders": 0.65, "ligand's_intrinsic_charge_e": -0.75}], "centre's_charge_e": {"intrinsic": 0.74, "Bader": 0.57}, "centre's_intrinsic_spin_population": 5.71, "dipole_moment_D": 1.05, "highest_filled_level_eV": -4.74, "orbital_gap_eV": 3.45, "zero_point_energy_kJ_per_mol": 580.8, "entropy_at_298_K_J_per_mol_K": 482, "strongest_harmonic_infrared_bands_[cm⁻¹,km/mol]": [[342, 77], [1471, 38], [3034, 226], [3097, 53], [3127, 75]], "atoms_Å": "Mn 0.000 0.000 0.000; C 0.787 3.231 -0.828; C 1.281 1.976 -0.189; C 1.193 1.653 1.193; C 0.594 2.510 2.257; C 1.858 0.413 1.397; C 2.077 -0.258 2.712; C 2.358 -0.029 0.142; C 3.194 -1.244 -0.090; C 2.002 0.937 -0.838; C 2.403 0.916 -2.276; H -0.095 3.624 -0.321; H 0.522 3.076 -1.875; H 1.551 4.015 -0.802; H -0.231 3.114 1.875; H 0.209 1.917 3.088; H 1.334 3.202 2.671; H 1.264 -0.055 3.411; H 2.156 -1.341 2.607; H 3.002 0.089 3.184; H 3.062 -1.641 -1.097; H 2.951 -2.043 0.612; H 4.259 -1.020 0.032; H 1.677 1.431 -2.907; H 3.368 1.411 -2.424; H 2.503 -0.103 -2.654"}}, {"species": "C5Me5", "name": "pentamethylcyclopentadienyl radical", "formula": "C10H15", "smiles": "C[C]1C(C)=C(C)C(C)=C1C", "spin": "doublet", "⟨S²⟩_in_ωB97M-V": 0.767}], "notes_on_the_results": {"doubts": ["Without the double hybrid the functionals' values of the reaction energy still span 62 kJ/mol, and no CCSD(T) decides between them.", "The reaction energy by ωB97M(2) lies 109 kJ/mol outside the range of ωB97M-V, PBE0-D3(BJ) and r²SCAN-D4. Either side may be wrong, as where one determinant describes a species badly."]}, "run_times": ["search over shapes, conformers and spins, with the learned potential OrbMol-v2, 3 runs (25 to 51 atoms): 55 to 764 s each on 4 vCPUs (AMD EPYC, Intel Xeon).", "PBE0-D3(BJ) relaxations and vibrations, in the DFT code (51 atoms): 3,170 s on 32 vCPUs (AMD EPYC).", "single points in four functionals, with PBE0's charges and bond orders, in the DFT code, 2 runs (51 atoms): 458 to 976 s each on 32 vCPUs (AMD EPYC).", "PBE0-D3(BJ) relaxations and vibrations, in the DFT code (26 atoms): 1,440 s on 16 vCPUs (AMD EPYC).", "single points in four functionals, with PBE0's charges and bond orders, in the DFT code, 2 runs (26 atoms): 153 to 542 s each on 16 vCPUs (AMD EPYC).", "PBE0-D3(BJ) relaxations and vibrations, in the DFT code (25 atoms): 180 s on 8 vCPUs (AMD EPYC).", "single points in four functionals, with PBE0's charges and bond orders, in the DFT code (25 atoms): 133 s on 8 vCPUs (AMD EPYC).", "PBE0-D3(BJ) single points of the two unrelaxed fragments, in the DFT code (25 atoms): 31 s on 16 vCPUs (AMD EPYC)."]}